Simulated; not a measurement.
{"formula": "BaFeOsP2", "space_group": "I-4m2", "property": "magnetic ground state among collinear orders", "method": {"name": "r²SCAN", "program": "dft", "known_error": "On metals of V to Ni other than oxides and halides in our tests, it told rightly whether a magnet has a net moment or is an antiferromagnet in 82 of 96, made strong magnets' net moments 14% too large on average, and gave moments to 13 of 22 that have no magnetic order. Its competing phases and elements may have used any of our builds. Put on one zero, their energies agreed within 0.13 meV per atom in nine of ten, but about one magnetic run in fifty ended in another state."}, "notes": ["The moments are spins alone, and a site's is that within a sphere whose radius is about 0.4 of its atom's shortest bond.", "The values with spin–orbit coupling rest on a further run, with no atom moved and the spins started along c. All the others leave it out.", "r²SCAN puts the magnetic metals Cr, Fe and Co too low in energy beside many of their compounds, so one that has been made can seem unstable, most of all where that element is among its competing phases.", "Plain r²SCAN's moments in the antiferromagnetic metals that we tested were about right where the measured ones are large, but 1 to 2 μB too high where those are about 2 μB or less. Plain r²SCAN also gives moments, small or large, to many metals that have no magnetic order."], "caution": "Some of these results are doubtful; see the notes after them.", "structure": {"cell": {"a": 3.883, "c": 12.814}, "sites": [["Ba", "2a", 0, 0, 0], ["Fe", "2c", 0, 0.5, 0.25], ["Os", "2d", 0, 0.5, 0.75], ["P", "4e", 0, 0, 0.3471]], "relaxed_in": "r²SCAN", "starting_structure": "a calculated one from the Open Quantum Materials Database"}, "values": {"magnetic_order": "antiferromagnetic", "kind_of_order_is_decided_in_this_method": true, "net_moment_μB_per_formula_unit": 0.0, "site_moments_μB": {"Fe": [2.01, -2.01]}, "with_spin_orbit": {"sizes_of_spin_moments_μB": {"Fe": 2.01}}, "without_it_on_the_same_k_points": {"sizes_of_spin_moments_μB": {"Fe": 2.01}}, "list_of_orders": [{"order": "the ground state's order (spins opposed in all of the Fe–Fe pairs at 3.89 Å and half at 6.93 Å)", "energy_meV_per_magnetic_atom": -124}, {"order": "spins opposed in none of the Fe–Fe pairs at 3.89 Å and all at 6.93 Å (1.3 μB on Fe)", "energy_meV_per_magnetic_atom": -9.0}, {"order": "spins opposed in half of the Fe–Fe pairs at 3.89 Å and half at 6.93 Å (1.6 μB on Fe)", "energy_meV_per_magnetic_atom": -4.6}, {"order": "parallel spins (1.3 μB on Fe)", "energy_meV_per_magnetic_atom": 0}]}, "ground_state": {"method": "r²SCAN", "program": "dft", "energy_above_hull_meV_per_atom": 22}, "notes_on_the_results": {"notes": ["By their coarse meshes of k-points, the list's energies can be several meV off.", "Spins are opposed in all of the Fe–Fe pairs at 3.88 Å and in none at 5.49 Å. The spins form alternating (110) layers, 2.7 Å apart.", "This is the lowest state found from ten collinear starts. The list's distances and energies, per Fe, are from rougher runs with fewer k-points, on the structure relaxed from parallel spins. With the two compared states relaxed and with the full k-points, this state lies 135 meV per Fe below parallel spins. The list leaves out the state without moments, which lies at +63.", "Spin–orbit coupling takes the ground state's density of states at the Fermi level from 0.36 to 0.26 per eV per atom."]}}